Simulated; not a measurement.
{"formula": "KIrZnH6", "space_group": "P312", "property": "band gap under pressure", "method": {"name": "r²SCAN, from cells of slightly less and more volume with the shape and atoms relaxed, at 0 K", "program": "dft", "known_error": "In our tests of r²SCAN on nine mostly stiff crystals without moments, the gap's dE/d ln V was on average 1.0 eV from the measured one and its dE/dP 7 meV per GPa, though a soft crystal's error per GPa can be many times that."}, "notes": ["The slopes leave out spin–orbit coupling, which can change them.", "The remaining notes are on the crystal's structure and ground state.", "The gap in r²SCAN is typically 20 to 30% too narrow, by our tests.", "With spin–orbit coupling a gap in r²SCAN is usually too narrow, so it needn't be nearer the real one than the gap without."], "caution": "Some of these results are doubtful; see the notes after them.", "structure": {"cell": {"a": 4.606, "c": 5.842}, "sites": [["K", "1a", 0, 0, 0], ["Ir", "1d", "1/3", "2/3", 0.5], ["Zn", "1f", "2/3", "1/3", 0.5], ["H", "6l", 0.0491, 0.3747, 0.3291]], "relaxed_in": "r²SCAN", "starting_structure": "a calculated one from the Alexandria database"}, "values": {"gap_slope_with_pressure_meV_per_GPa": -35.4, "gap_slope_with_log_volume_eV": 1.31, "least_direct_gap_slope_with_log_volume_eV": -0.24, "hydrostatic_bulk_modulus_GPa": 37.1}, "ground_state": {"method": "r²SCAN", "program": "dft", "energy_above_hull_meV_per_atom": 0, "band_gap_eV": 3.03, "band_gap_with_spin_orbit_eV": 2.84, "magnetic_order": "none"}, "notes_on_the_results": {"notes": ["With 2% less and more volume (steps of 0.02 in ln V), and the shape and atoms relaxed, the pressure changes by +0.78 and −0.71 GPa, which is a bulk modulus of 37.1 GPa. Each 1% of volume changes a by 0.19% and c by 0.61%.", "The r²SCAN gap changes by −27 meV when squeezed and by +25 meV when stretched, so dE/d ln V is 1.31 eV and dE/dP is −35.4 meV per GPa.", "The least direct gap changes by +4 meV when squeezed and by −5 meV when stretched, so its dE/d ln V is −0.24 eV and its dE/dP is 6.4 meV per GPa.", "A slope of under 1 eV in the volume is within the method's error, so even its sign is unsure."]}, "run_times": {"this_property": ["r²SCAN relaxation in a fixed cell, 5 runs (9 atoms, 448 k-points): from 6 s (1 step) to 11 s (4 steps) on 16 vCPUs (Intel Xeon), summing to 45 s.", "r²SCAN single point with band energies, 3 runs (9 atoms, 81 k-points, bands at 54 k-points): 10 to 12 s each on 4 vCPUs (Intel Xeon), summing to 33 s.", "Together these used 14 vCPU-minutes."]}}